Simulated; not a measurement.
{"formula": "V4SnGeN2", "space_group": "P-6m2", "property": "plasma frequency and Fermi velocity", "method": {"name": "r²SCAN", "program": "The DFT code and BoltzTraP2 26.3.1", "known_error": "In our tests on 28 metals, its plasma frequencies missed the measured ones by 13% in the median and were mostly too high, most of all in the magnets Fe and FeSn, at 1.7 and 2.6 times the measured."}, "notes": ["BoltzTraP2 interpolated the bands from 6941 irreducible k-points. The sums over the Fermi surface are at 300 K, without spin–orbit coupling. The plasma frequency is Drude's, unscreened. All electrons are taken to have one mean free path λ, which isn't calculated. Correlations that make electrons heavier are left out.", "These are the figures of the magnetic order that is given, and can change much with that order.", "The remaining notes are on the crystal's structure and ground state.", "r²SCAN can give a metal moments that are too large, or that the real one lacks, and can choose the wrong order."], "structure": {"cell": {"a": 3.071, "c": 12.547}, "sites": [["V", "2g", 0, 0, 0.3404], ["V", "2h", "1/3", "2/3", 0.1803], ["Sn", "1a", 0, 0, 0], ["Ge", "1d", "1/3", "2/3", 0.5], ["N", "2i", "2/3", "1/3", 0.2595]], "relaxed_in": "r²SCAN", "starting_structure": "a calculated one from the Open Quantum Materials Database"}, "values": {"plasma_frequency_eV": 3.29, "rms_fermi_velocity_1e5_m_per_s": 2.7, "resistivity_times_mean_free_path_1e-16_ohm_m2": 15.8, "lowest_plasma_frequency_eV": 1.93, "highest_plasma_frequency_eV": 3.79, "resistivity_times_mean_free_path_along_best_axis_1e-16_ohm_m2": 12.0, "resistivity_times_mean_free_path_along_worst_axis_1e-16_ohm_m2": 44.5, "spin_polarisation_of_current_percent": -12}, "ground_state": {"method": "r²SCAN", "program": "dft", "energy_above_hull_meV_per_atom": 105, "magnetic_order": "ferrimagnetic"}, "notes_on_the_results": {"notes": ["The plasma frequency is 3.79 eV in the ab plane and 1.93 along c, with a root mean square of 3.29.", "The resistivity times λ is 12.0 × 10⁻¹⁶ Ω m² in the ab plane and 44.5 along c, with a harmonic mean of 15.8.", "The mean plasma frequency is 2.18 eV for the majority spin and 2.46 eV for the minority spin, which add in squares. In these sums the two spins have 0.43 and 0.29 states per eV and atom, with root-mean-square velocities of 2.32 and 3.18 × 10⁵ m/s. With one relaxation time, the current's spin polarisation is 12%, in favour of the minority spin."]}, "run_times": {"this_property": ["r²SCAN single point with band energies, 19 runs (8 atoms, 1,024 k-points, spin-polarised): from 12 s (bands at 81 k-points) to 82 s (bands at 853 k-points) on 16 vCPUs, summing to 15 min.", "BoltzTraP2, band interpolation and Boltzmann transport, 5 runs (8 atoms, 13 bands): from 10 s (81 irreducible k-points) to 86 s (2,560 irreducible k-points) on 4 vCPUs (AMD EPYC), summing to 2.5 min.", "BoltzTraP2, band interpolation and Boltzmann transport (8 atoms, 13 bands, 6,941 irreducible k-points): 5.5 min on 32 vCPUs (AMD EPYC).", "Together these used 7.0 vCPU-hours."]}}